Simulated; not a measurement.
{"formula": "SrAu6Al3", "space_group": "P1", "property": "Bader charges", "method": {"name": "r²SCAN, with Bader's analysis of the density", "program": "our DFT code", "known_error": "In our tests on over 100 crystals, our DFT code's and VASP's mean charges of an element differed by 0.01 e in the median, and by about 0.3 e at most, in perchlorates, where our DFT code's match a calculation with all the electrons."}, "notes": ["Sites are numbered by element in the order of the structure's list, and are given only where an element's atoms differ by 0.05 e or more.", "A Bader charge is not an oxidation state: in a salt it's usually smaller, and in an alloy it also counts how the atoms share the space.", "Our own script averages the atoms' charges, and gives any maximum of the density on a bond between two like atoms of a non-metal or metalloid to those atoms.", "Electrons between the atoms, as in an electride, count as an atom's unless the density has a maximum there.", "The values leave out spin–orbit coupling."], "structure": {"cell": {"a": 6.078, "b": 6.161, "c": 6.179, "alpha": 70.83, "beta": 74.22, "gamma": 70.31}, "sites": [["Sr", "1a", 0, 0, 0], ["Au", "1a", 0.467, 0.2589, 0.8136], ["Au", "1a", 0.4762, 0.9765, 0.2821], ["Au", "1a", 0.522, 0.5679, 0.0687], ["Au", "1a", 0.7819, 0.5231, 0.4574], ["Au", "1a", 0.9801, 0.5579, 0.8244], ["Au", "1a", 0.9868, 0.0359, 0.4969], ["Al", "1a", 0.1744, 0.3841, 0.1918], ["Al", "1a", 0.3056, 0.6102, 0.4741], ["Al", "1a", 0.6108, 0.8867, 0.6687]], "relaxed_in": "r²SCAN", "starting_structure": "a calculated one from the Alexandria database"}, "values": {"mean_charges_e": {"Sr": 1.47, "Au": -1.18, "Al": 1.87}, "charges_of_unlike_sites_e": {"Au1": -1.16, "Au2": -1.24, "Au3": -1.37, "Au4": -0.92, "Au5": -1.27, "Au6": -1.1}, "mean_basin_volumes_Å3": {"Sr": 18.3, "Au": 26.8, "Al": 7.8}}, "ground_state": {"method": "r²SCAN", "program": "our DFT code", "energy_above_hull_meV_per_atom": 74, "magnetic_order": "none"}, "run_times": {"this_property": ["Our DFT code, r²SCAN single point with Bader charges (10 atoms, 441 k-points): 35 s on 16 vCPUs (AMD EPYC)."]}}